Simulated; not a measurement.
{"formula": "AgInTeS", "space_group": "I2_12_12_1", "property": "lattice thermal conductivity", "of": {"temperature_K": 600}, "method": {"name": "the phonons' Boltzmann equation by relaxation times, with three-phonon and isotope scattering, and wave-like tunnelling between branches, on forces from r²SCAN+rVV10", "program": "The DFT code and phono3py 4.13, with our own scripts for the force constants", "known_error": "In our tests near 300 K, some in PBEsol, crystals that were too anharmonic for this method or had imaginary modes came out at 0.3 to 4 times the measured value."}, "notes": ["Te and S are ordered here on sites with like surroundings, over which a real sample may mix them at random. The conductivity is the ordered model's. Scattering by disorder is left out, so the disordered alloy's may be several times lower, above all where it mixes unlike masses.", "The values leave out spin–orbit coupling.", "The remaining notes are on the crystal's structure and ground state.", "r²SCAN+rVV10 puts Cu's and Ag's filled d levels too high, so such a compound's gap is typically 0.6 to 1.1 eV too narrow, and can close.", "With spin–orbit coupling a gap in r²SCAN+rVV10 is usually too narrow, so it needn't be nearer the real one than the gap without."], "caution": "Some of these results are doubtful; see the notes after them.", "structure": {"cell": {"a": 6.017, "b": 6.318, "c": 11.949}, "sites": [["Ag", "4c", 0, 0.25, 0.0927], ["In", "4c", 0, 0.25, 0.6194], ["Te", "4a", 0.7733, 0, 0.25], ["S", "4b", 0.25, 0.975, 0]], "relaxed_in": "r²SCAN+rVV10", "starting_structure": "a calculated one, made by putting other elements into a structure from the Materials Project or the Crystallography Open Database and relaxing it with the learned potential PET-OMat"}, "values": {"conductivity_W_per_m_K": null}, "ground_state": {"method": "r²SCAN+rVV10", "program": "dft", "energy_above_hull_meV_per_atom": 44, "magnetic_order": "none"}, "notes_on_the_results": {"notes": ["The conductivity isn't settled, since the fitted force constants give imaginary phonons, among them one of 9i cm⁻¹ at Γ, with 69% of its kinetic energy on Ag, 15% on Te and 11% on In, which may be the fit's error or a real instability.", "With the imaginary modes simply left out, phono3py gives 0.36 W/(m K) at 600 K, as a mean over directions, with principal values from 0.29 to 0.45. That is by relaxation times and tunnelling, and without four-phonon scattering. It may be far off, and counts as no value. In our test in DFT, five real crystals with modes of up to 110i cm⁻¹ came out at 0.3 to 1.9 times their measured conductivities.", "Its harmonic spectrum, by frozen waves, leaves it unsettled whether any mode is imaginary. The lowest came out at 6i cm⁻¹ at Γ."]}, "run_times": {"this_property": ["Drawing of randomly displaced supercells: 1 s on 4 vCPUs (Intel Xeon).", "r²SCAN+rVV10 single point, 168 runs: from 7 s (24 atoms, 12 k-points) to 27 s (40 atoms, 12 k-points) on 16 vCPUs, summing to 38 min.", "r²SCAN+rVV10 single point, 14 runs (24 atoms, 9 k-points): 21 to 37 s each on 4 vCPUs (AMD EPYC), summing to 6.1 min.", "r²SCAN DFPT permittivity and Born charges with their ground state (8 atoms, 180 k-points, further k-points of its own for the field's response): 64 s on 16 vCPUs (AMD EPYC).", "phono3py, harmonic phonons, after a fit of force constants to given forces (8 atoms, 1,210 q-points): 37 s on 16 vCPUs (AMD EPYC).", "phono3py, phonon Boltzmann transport by relaxation times with three-phonon scattering, after a fit of force constants to given forces (8 atoms, 1,210 q-points): 2.3 min on 16 vCPUs (AMD EPYC).", "Together these used 12 vCPU-hours."]}}